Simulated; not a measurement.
{"formula": "GdAuPb", "space_group": "F-43m", "property": "altermagnetism and spin splitting", "method": {"name": "r²SCAN", "program": "dft", "known_error": "Its classing of a given order agreed with a second analysis for all 137 antiferromagnets in our tests, so it is as sure as the calculated order and structure."}, "notes": ["In the calculated order, spins are opposed in half of the Gd–Gd pairs at 4.84 Å and in all at 6.84 Å. The real crystal's pattern can be another.", "The values leave out spin–orbit coupling.", "The remaining notes are on the crystal's structure and ground state.", "r²SCAN can choose the wrong magnetic order in a metal."], "structure": {"cell": {"a": 6.841}, "sites": [["Gd", "4a", 0, 0, 0], ["Au", "4c", 0.25, 0.25, 0.25], ["Pb", "4b", 0.5, 0.5, 0.5]], "relaxed_in": "r²SCAN", "starting_structure": "a measured one from the Crystallography Open Database"}, "values": {"is_altermagnet": false, "largest_spin_moment_within_a_sphere_μB": 7.08}, "ground_state": {"method": "r²SCAN", "program": "dft", "energy_above_hull_meV_per_atom": 0, "magnetic_order": "antiferromagnetic"}, "notes_on_the_results": {"notes": ["It isn't an altermagnet, since a translation takes one spin's atoms to the other's, which makes the two spins' bands the same at every k-point. None of the orders that were searched is one.", "The remaining notes are on the crystal's structure and ground state.", "Spin–orbit coupling takes the ground state's density of states at the Fermi level from 0.02 to 0.06 per eV per atom."]}}